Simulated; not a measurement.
{"formula": "ScHf2Rh2", "space_group": "Cmcm", "property": "relaxed structure and formation energy", "method": {"name": "r²SCAN", "program": "dft", "known_error": "On alloys and other crystals with few anions or none in our tests, it missed measured formation enthalpies by 0.05 eV per atom and volumes by 1.5% on average. Its competing phases and elements may have used any of our builds. Put on one zero, their energies agreed within 0.13 meV per atom in nine of ten, but about one magnetic run in fifty ended in another state."}, "notes": ["A learned potential took the relaxation's first steps, and DFT finished it. No distortion of lower symmetry was looked for, except any that an order of spins or orbitals brings, so the crystal may be unstable against one.", "The values with spin–orbit coupling rest on a further run, with no atom moved. All the others leave it out.", "The hull is built from a list of measured and predicted phases of these elements, in the same method. Most of those were relaxed by a learned potential and then loosely by DFT, which in a few left the potential's cell as it was.", "In our tests the cohesive energies of 22 transition metals missed by 0.4 eV per atom on average, and a compound carries its elements' errors in proportion.", "The states at the Fermi level are averaged over about 0.1 eV.", "A label such as Hf1 counts that element's sites, in the structure's order.", "The formation energy is relative to hcp Sc (ferromagnetic in r²SCAN, unlike the real metal; the moments lower that metal by about 40 meV per Sc atom), hcp Hf and fcc Rh.", "Our list of phases has no other structure of this formula, so none was compared."], "values": {"formation_energy_eV_per_atom": -0.757, "energy_above_hull_meV_per_atom": 57, "cohesive_energy_eV_per_atom": 6.28, "band_gap_eV": 0.0, "states_at_fermi_level_per_eV_per_atom": 0.63, "unenhanced_sommerfeld_coefficient_mJ_per_K2_per_mol_of_atoms": 1.48, "density_g_per_cm3": 11.19, "volume_Å3_per_atom": 18.04, "magnetic_order": "none", "formation_energy_with_spin_orbit_eV_per_atom": -0.761, "band_gap_with_spin_orbit_eV": 0.0, "states_at_fermi_level_with_spin_orbit_per_eV_per_atom": 0.62, "dimensions_of_bonding": 3, "is_polar": false, "nearest_neighbours_Å": {"Hf–Rh": 2.73, "Sc–Rh": 2.84}, "neighbours": {"Sc": "6 Rh (2 at 2.84 and 4 at 2.87 Å), 6 Hf (4 at 3.19 and 2 at 3.23 Å) and 2 Sc at 3.32 Å", "Hf1": "2 Rh at 2.78 Å, 6 Hf (4 at 2.92 and 2 at 3.32 Å) and 4 Sc at 3.19 Å", "Hf2": "8 Rh (2 at 2.73, 2 at 2.75 and 4 at 2.87 Å), 2 Sc at 3.23 Å and 4 Hf (2 at 3.26 and 2 at 3.32 Å)", "Rh1": "4 Hf (2 at 2.73 and 2 at 2.78 Å), 4 Sc at 2.87 Å and 4 Rh (2 at 3.24 and 2 at 3.32 Å)", "Rh2": "6 Hf (2 at 2.75 and 4 at 2.87 Å), 2 Sc at 2.84 Å and 6 Rh (2 at 3.15, 2 at 3.24 and 2 at 3.32 Å)"}, "lowest_mixture_of_other_formulas": [{"formula": "Hf2Rh", "space_group": "I4/mmm", "share_of_atoms": 0.6, "formation_energy_eV_per_atom": -0.641, "structure_is_by_analogy": true}, {"formula": "ScRh", "space_group": "Pm-3m", "share_of_atoms": 0.4, "formation_energy_eV_per_atom": -1.075, "structure_is_from": "the Materials Project"}], "energy_above_that_mixture_meV_per_atom": 57}, "structure": {"cell": {"a": 3.323, "b": 23.248, "c": 4.67}, "sites": [["Sc", "4c", 0, 0.1447, 0.25], ["Hf", "4c", 0, 0.762, 0.25], ["Hf", "4c", 0, 0.9511, 0.25], ["Rh", "4c", 0, 0.3577, 0.25], ["Rh", "4c", 0, 0.5455, 0.25]], "relaxed_in": "r²SCAN", "before_relaxation": {"source": "a calculated one from the Alexandria database", "space_group": "Cmcm", "cell": {"a": 3.33, "b": 23.348, "c": 4.697}, "sites": [["Sc", "4c", 0, 0.1449, 0.25], ["Hf", "4c", 0, 0.7612, 0.25], ["Hf", "4c", 0, 0.9509, 0.25], ["Rh", "4c", 0, 0.3573, 0.25], ["Rh", "4c", 0, 0.5456, 0.25]]}}, "notes_on_the_results": {"notes": ["No lower state came from starting with parallel or opposed spins."]}, "run_times": {"relaxation_and_ground_state": ["The learned potential PET-MAD, first guess at the structure, which DFT may not use (10 atoms): 10 s on 4 vCPUs (AMD EPYC).", "r²SCAN single point, 3 runs (10 atoms): from 16 s (80 k-points, spin-polarised) to 28 s (540 k-points) on 4 vCPUs (AMD EPYC), summing to 60 s.", "r²SCAN single point, 8 runs (spin-polarised, light settings): from 11 s (10 atoms, 288 k-points) to 67 s (20 atoms, 144 k-points) on 16 vCPUs (AMD EPYC), summing to 3.9 min.", "r²SCAN relaxation, 2 runs (10 atoms): 13 s (336 k-points, 5 steps) and 17 s (540 k-points, 4 steps) on 16 vCPUs (AMD EPYC).", "r²SCAN single point with band energies (10 atoms, 336 k-points, bands at 227 k-points): 18 s on 16 vCPUs (AMD EPYC).", "r²SCAN single point with density of states (10 atoms, 100 k-points, 800-point k-mesh for the density of states): 12 s on 16 vCPUs (AMD EPYC).", "r²SCAN+SOC single point with density of states (10 atoms, 100 k-points, 800-point k-mesh for the density of states): 39 s on 16 vCPUs (AMD EPYC).", "Together these used 93 vCPU-minutes."]}}